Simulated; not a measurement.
{"formula": "Y6RuO12", "space_group": "R-3", "property": "quasiparticle band gap", "method": {"name": "G₀W₀ from HSE06, without phonons or spin–orbit coupling", "program": "VASP 6.6.1", "known_error": "We have no test on such magnets, and in our tests on 15 magnetic insulators of 3d metals, G₀W₀ from HSE06 was within 0.45 eV of the measured gap, mostly an optical one, in five of divalent manganese, and 0.8 to 1.8 eV too wide in the others, but in one more, which r²SCAN leaves nearly without a gap, it was 1.1 eV too narrow."}, "notes": ["VASP gives the quasiparticle levels, in the ground state's magnetic order, and our own scripts extrapolate them in k-points and basis and interpolate them between k-points.", "Coordinates of k are in the reciprocal axes of the conventional cell.", "The remaining notes are on the crystal's structure and ground state.", "r²SCAN can choose the wrong magnetic order, or give one to a crystal that really has none."], "caution": "Some of these results are doubtful; see the notes after them.", "values": {"band_gap_eV": 1.72, "gap_type": "direct, or nearly so", "valence_top_at": "zone-boundary point k = (0.5, 0, 0.5)", "conduction_bottom_at": "zone-boundary point k = (0.5, 0, 0.5)", "least_direct_gap_eV": 1.72, "numerical_error_eV": 0.12, "band_gap_with_spin_orbit_eV": null, "band_gap_in_HSE06_eV": 1.07, "distance_between_the_two_spins'_valence_tops_eV": 0.29, "distance_between_the_two_spins'_conduction_bottoms_eV": 0.72, "quasiparticle_weight_at_valence_top": 0.74, "quasiparticle_weight_at_conduction_bottom": 0.74}, "structure": {"cell": {"a": 9.736, "c": 9.324}, "sites": [["Y", "18f", 0.0433, 0.2555, 0.6446], ["Ru", "3a", 0, 0, 0], ["O", "18f", 0.0328, 0.2241, 0.401], ["O", "18f", 0.0406, 0.1848, 0.889]], "relaxed_in": "r²SCAN", "starting_structure": "a calculated one from the Alexandria database"}, "ground_state": {"method": "r²SCAN", "program": "our DFT code", "energy_above_hull_meV_per_atom": 14, "band_gap_eV": 0.08, "magnetic_order": "ferromagnetic", "kind_of_order_is_decided_in_this_method": false}, "notes_on_the_results": {"notes": ["Both edges belong to the majority spin.", "Other k-points, in another valley or along a flat band, lie so near an edge in energy that whether the gap is direct is too close to tell.", "The valence top of the majority spin lies 0.29 eV above the other spin's, and the conduction bottom of the majority spin lies 0.72 eV below the other spin's. The two bottoms lie 0.74 eV apart in r²SCAN and 0.79 eV apart in HSE06.", "By their charge within the atoms' spheres, the states at the top are 53% O p and 26% Ru d, and those at the bottom 48% Ru d and 32% O p. Those at the other spin's bottom are 57% Ru d and 24% O p. In these runs HSE06's own gap is 1.07 eV, and these two states lie 1.19 eV apart in it. The electrons' permittivity ε∞, in the RPA on HSE06's orbitals, is 4.3 on the finest mesh. The quasiparticles' weights Z are 0.74 at the top and 0.74 at the bottom.", "Convergence: meshes of 2 and 8 k-points, with the screening and the empty bands cut off at 100 eV, put the two edge states 1.68 eV apart. Extrapolating the mesh changes that by −0.01 eV, and extrapolating the basis by +0.05 eV. These steps are numerical, and only their sum is G₀W₀'s gap. The basis's effect was found by G₀W₀ from r²SCAN+U on a coarse mesh, with cutoffs of up to 330 eV, and carried to these states by a fit on their orbitals. The gap's numerical error is about ±0.12 eV, mostly from the basis. The error of the conduction bottoms' distance is about ±0.12 eV.", "With spin–orbit coupling and the spins along c, the gap is 1.74 eV and the two spins' conduction bottoms lie 0.65 eV apart. The shifts are those of like states in self-consistent r²SCAN+U, at the edges' k-points and others near them in energy. That run has a U of 4 eV, starts from the collinear filling of the d orbitals, and tries no other. These values with the coupling are unsure, since on Ru the coupling may be strong enough to reorder a shell or to bring another level to the gap, which such shifts would miss.", "The basis's effect was found from orbitals whose gap on the coarse mesh is 0.2 eV, far from HSE06's. In our tests on three fluorides of Cu and Cr with such a difference, that effect was wrong by up to 0.6 eV, in either direction. The numerical error allows only 0.1 eV for this. Spin–orbit coupling on Ru could move the gap by tenths of an eV or more, either way.", "HSE06 can hold up moments and open a false gap in a compound of a 4d or 5d metal that is really a metal, as many ruthenates and molybdates are.", "The remaining notes are on the crystal's structure and ground state.", "The magnetic order is undecided, since the lowest states are too close to rank with confidence.", "A distortion to a lower symmetry strains the crystal by up to 0.7% and shifts atoms by up to 0.04 Å, which is averaged out in the structure that is given.", "The ground state leaves out spin–orbit coupling, which is strong on Ru, and can change or remove the moments, and with them the order and any gap."]}, "run_times": {"this_property": ["Our DFT code, HSE06 single point with band energies (19 atoms, 36 k-points, bands at 10 k-points, spin-polarised): 75 s on 16 vCPUs (AMD EPYC)."]}}